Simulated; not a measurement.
{"formula": "Sc5Hf", "space_group": "C2/m", "property": "plasma frequency and Fermi velocity", "method": {"name": "r²SCAN", "program": "The DFT code and BoltzTraP2 26.3.1", "known_error": "In our tests on 28 metals, its plasma frequencies missed the measured ones by 13% in the median and were mostly too high, most of all in the magnets Fe and FeSn, at 1.7 and 2.6 times the measured."}, "notes": ["BoltzTraP2 interpolated the bands from 4566 irreducible k-points. The sums over the Fermi surface are at 300 K, without spin–orbit coupling. The plasma frequency is Drude's, unscreened. All electrons are taken to have one mean free path λ, which isn't calculated. Correlations that make electrons heavier are left out.", "These are the figures of the magnetic order that is given, and can change much with that order."], "caution": "The crystal's structure or ground state is in some doubt; see the notes after the results.", "structure": {"cell": {"a": 5.642, "b": 9.775, "c": 5.654, "beta": 109.3}, "sites": [["Sc", "2a", 0, 0, 0], ["Sc", "4g", 0, 0.3367, 0], ["Sc", "4h", 0, 0.1667, 0.5], ["Hf", "2d", 0, 0.5, 0.5]], "relaxed_in": "r²SCAN", "starting_structure": "a calculated one from the Alexandria database"}, "values": {"plasma_frequency_eV": 2.03, "rms_fermi_velocity_1e5_m_per_s": 1.74, "resistivity_times_mean_free_path_1e-16_ohm_m2": 22.9, "lowest_plasma_frequency_eV": 1.86, "highest_plasma_frequency_eV": 2.17, "resistivity_times_mean_free_path_along_best_axis_1e-16_ohm_m2": 20.5, "resistivity_times_mean_free_path_along_worst_axis_1e-16_ohm_m2": 26.6}, "ground_state": {"method": "r²SCAN", "program": "dft", "energy_above_hull_meV_per_atom": 103, "magnetic_order": "antiferromagnetic"}, "notes_on_the_results": {"notes": ["The plasma frequency is 2.17 eV at 5° from a, 2.06 along b and 1.86 at 5° from the normal to the ab plane, with a root mean square of 2.03. On their own k-mesh, these sums have 1.28 states per eV and atom at the Fermi level.", "The resistivity times λ is 20.5 × 10⁻¹⁶ Ω m² at 5° from a, 22.4 along b and 26.6 at 5° from the normal to the ab plane, with a harmonic mean of 22.9.", "The remaining notes are on the crystal's structure and ground state.", "Another structure of this formula, one from Alexandria in space group Amm2, lies 71 meV per atom below the crystal.", "Only some starts reach its moments, and DFT often gives such a metal moments that the real one lacks, so this one's may not be real."]}, "run_times": {"this_property": ["r²SCAN single point with band energies, 15 runs (12 atoms, 300 k-points, spin-polarised): from 88 s (bands at 320 k-points) to 4.7 min (bands at 793 k-points) on 16 vCPUs, summing to 43 min.", "BoltzTraP2, band interpolation and Boltzmann transport, 4 runs (12 atoms): from 4 s (20 bands, 78 irreducible k-points) to 16 s (22 bands, 1,586 irreducible k-points) on 4 vCPUs (AMD EPYC), summing to 30 s.", "BoltzTraP2, band interpolation and Boltzmann transport (12 atoms, 22 bands, 4,566 irreducible k-points): 57 s on 32 vCPUs (Intel Xeon).", "Together these used 12 vCPU-hours."]}}